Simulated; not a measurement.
{"formula": "Cu2B2SeS3", "space_group": "C2", "property": "point defect", "of": {"defect": "S on Se's site"}, "method": {"name": "r²SCAN supercell at one k-point, searched from several starting structures in PBEsol, corrected for its size, and set against HSE06's band edges", "program": "VASP 6.6.1, with our DFT code for the band edges and the permittivity, and pydefect 0.10.1 for the correction", "known_error": "This sort of defect wasn't checked systematically, but donors' levels deeper than 0.1 eV were 0.4 eV from measured ones on average, and anion vacancies' 0.6 eV; formation energies were 0.5 eV off for Schottky and Frenkel pairs, nearly all in halides, and a like calculation of neutral oxygen vacancies was 0.8 eV off."}, "notes": ["Charges from +2 to −2 were calculated, in a supercell of 64 atoms whose images lie 10.2 Å apart. There, at one mean-value k-point, away from Γ, VASP relaxed 17 defect structures with PBEsol, and then, with r²SCAN, the best at each charge that the defect held. A relaxation stops, often at its first step in the second functional, once it is predicted to gain under 4 meV more in the first or 8 meV in the second, and that gain is counted. One that runs out of steps may have up to 50 meV left. The size correction (after Kumagai and Oba) uses a static permittivity of 9.2 to 9.5 by axis.", "An electron that might trap itself beside it wasn't sought. Only the nearest neighbours are listed, so longer bonds may be left out. HSE06 often makes so wide a gap too narrow, by a few tenths of an eV or, in the widest, by over 2 eV, so levels may lie further from one edge or both than is given, and one just inside the true gap may be missed. The edges' error also passes into the formation energies of charged states, and of those with a shallow or localised carrier.", "The remaining notes are on the crystal's structure and ground state.", "r²SCAN puts Cu's and Ag's filled d levels too high, so such a compound's gap is typically 0.6 to 1.1 eV too narrow, and can close."], "caution": "Some of these results are doubtful; see the notes after them.", "values": {"host_band_gap_eV": 2.57, "stable_charges": [0], "transition_levels": [], "formation_energy_with_fermi_level_at_valence_band_top_eV": {"0": -0.11, "-1": 2.93, "-2": 5.46}, "formation_energy_with_fermi_level_in_mid_gap_eV": -0.11, "growth_for_these_energies": {"favours_the_defect": "most", "chemical_potentials_from_elements_at_0_K_eV": {"S": -0.58, "Se": -0.17}, "in_equilibrium_with": ["the phases into which the crystal would decompose, in its place", "solid BS from our own calculations", "solid CuBS₂ from the Materials Project", "solid Cu₃BSe₄ from Alexandria"]}}, "structure": {"cell": {"a": 10.436, "b": 5.014, "c": 5.116, "beta": 118.37}, "sites": [["Cu", "4c", 0.1335, 0, 0.8728], ["B", "4c", 0.1283, 0.5226, 0.3879], ["Se", "2a", 0, 0.3104, 0], ["S", "2b", 0, 0.7168, 0.5], ["S", "4c", 0.2499, 0.7674, 0.3059]], "relaxed_in": "r²SCAN", "starting_structure": "a calculated one from the Open Quantum Materials Database"}, "ground_state": {"method": "r²SCAN", "program": "our DFT code", "energy_above_hull_meV_per_atom": 21, "magnetic_order": "none"}, "notes_on_the_results": {"notes": ["Its formation energy is below zero at every Fermi level, so either the crystal takes up this defect in bulk, or a competing phase that would limit it isn't listed.", "Aligned by the mean electrostatic potential, HSE06's valence-band top lies 0.67 eV below r²SCAN's, and its conduction-band bottom 0.08 eV above r²SCAN's, whose gap is 1.82 eV with the supercell's settings. Unless it is said below, a deep level stays put while those edges move, so its depth changes by that edge's shift.", "The defect is neutral at every Fermi level, with no level in the gap. No negative state was found to be stable in the gap (though the crossing (0/−2) lies only 0.22 eV inside the conduction band).", "At a charge of 0, it has 2 B at 1.96 Å and 2 Cu at 2.28 Å, where Se had 2 B at 2.08 Å and 2 Cu at 2.38 Å.", "At a charge of −2 it or the atoms near it can rearrange, but the best such structure that was found misses being stable by 0.44 eV where it comes nearest: it has 1 B at 1.84 Å and 2 Cu at 2.23 to 2.26 Å, where Se had 2 B at 2.08 Å and 2 Cu at 2.38 Å (of which 1 B is now 3.27 Å away), and one B atom has moved 1.1 Å away from the defect's site.", "These energies put the crystal 21 meV per atom above its competing phases of other formulas, which is within the functional's error, so it is taken as level with them, which narrows the chemical potentials' range or fixes them."]}, "run_times": {"this_property": ["Our DFT code, r²SCAN single point (8 atoms, 75 k-points): 9 s on 4 vCPUs (AMD EPYC).", "Our DFT code, HSE06 single point with band energies (8 atoms, 75 k-points, bands at 3 k-points): 45 s on 16 vCPUs (AMD EPYC).", "Our DFT code, r²SCAN single point with band energies (8 atoms, 180 k-points, bands at 4 k-points): 15 s on 4 vCPUs (AMD EPYC).", "Our DFT code, r²SCAN DFPT Γ-point phonons, permittivity and Born charges with their ground state (8 atoms, 128 k-points, further k-points of its own for the field's response): 28 s on 16 vCPUs (AMD EPYC).", "pydefect, finite-size charge corrections, 15 runs: 2 to 3 s each on 4 vCPUs (AMD EPYC), summing to 41 s.", "Its runs, timed or not, include those on the perfect crystal, and any on an element, but not those behind its hull of competing phases."]}}